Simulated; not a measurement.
{"formula": "Nb3CrMn8", "space_group": "Cm", "property": "magnetic ground state among collinear orders", "method": {"name": "r²SCAN", "program": "dft", "known_error": "On metals of V to Ni other than oxides and halides in our tests, it told rightly whether a magnet has a net moment or is an antiferromagnet in 82 of 96, made strong magnets' net moments 14% too large on average, and gave moments to 13 of 22 that have no magnetic order. Its competing phases and elements may have used any of our builds. Put on one zero, their energies agreed within 0.13 meV per atom in nine of ten, but about one magnetic run in fifty ended in another state."}, "notes": ["The moments are spins alone, and a site's is that within a sphere whose radius is about 0.4 of its atom's shortest bond.", "A label such as Nb1 counts that element's sites, in the structure's order.", "The polarisation is averaged over about 0.1 eV.", "Moments that are too large can reverse the polarisation's sign, as they do in iron.", "r²SCAN puts the magnetic metals Cr, Fe and Co too low in energy beside many of their compounds, so one that has been made can seem unstable, most of all where that element is among its competing phases.", "In our tests r²SCAN made most magnetic metals' net moments too large, a few by over half. A weak moment can be several times too large, and even a large one may not be real.", "r²SCAN's large moments on Mn made several metals' volumes over 5% too large in our tests."], "caution": "Some of these results are doubtful; see the notes after them.", "structure": {"cell": {"a": 8.425, "b": 5.077, "c": 8.605, "beta": 108.24}, "sites": [["Nb", "2a", 0, 0, 0], ["Nb", "2a", 0.105, 0, 0.3735], ["Nb", "2a", 0.4734, 0, 0.5009], ["Cr", "2a", 0.6287, 0, 0.8726], ["Mn", "2a", 0.0518, 0, 0.6932], ["Mn", "2a", 0.3176, 0, 0.9358], ["Mn", "2a", 0.5534, 0, 0.1926], ["Mn", "2a", 0.7955, 0, 0.4432], ["Mn", "4b", 0.2996, 0.2497, 0.6881], ["Mn", "4b", 0.3002, 0.2506, 0.1875]], "relaxed_in": "r²SCAN", "starting_structure": "a calculated one from the Alexandria database"}, "values": {"magnetic_order": "ferrimagnetic", "kind_of_order_is_decided_in_this_method": false, "net_moment_μB_per_formula_unit": 8.84, "magnetisation_T": 0.59, "site_moments_μB": {"Nb1": -0.7, "Nb2": -0.3, "Nb3": 0.06, "Cr": 3.2, "Mn2": 3.17, "Mn4": 3.02, "Mn1": 3.01, "Mn5": -2.94, "Mn3": -2.84, "Mn6": 3.03}, "spin_polarisation_at_fermi_level_percent": 16, "list_of_orders": [{"order": "the ground state's order (spins opposed in 2/3 of the Mn–Mn pairs at 2.48 Å, 1/3 at 2.52 Å, 5/7 of the Mn–Nb pairs at 2.92 Å and 1/3 at 2.96 Å)", "energy_meV_per_magnetic_atom": -246}, {"order": "spins opposed in 5/9 of the Mn–Mn pairs at 2.48 Å, 2/3 at 2.52 Å and 54% of the Mn–Nb pairs at 2.92 Å", "energy_meV_per_magnetic_atom": -239}, {"order": "spins opposed in 1/3 of the Mn–Mn pairs at 2.48 Å, 1/3 at 2.52 Å, 2/3 of the Mn–Nb pairs at 2.92 Å and 2/3 at 2.96 Å (0.4 μB on only 1/3 of the Nb)", "energy_meV_per_magnetic_atom": -230}, {"order": "Cr opposed to Mn (spins opposed in none of the Mn–Mn pairs at 2.48 Å, none at 2.52 Å, all of the Mn–Nb pairs at 2.92 Å and all at 2.96 Å) (0.9 μB on Nb)", "energy_meV_per_magnetic_atom": -125}, {"order": "Cr and Mn opposed to Nb (spins opposed in none of the Mn–Mn pairs at 2.48 Å, none at 2.52 Å, all of the Mn–Nb pairs at 2.92 Å and all at 2.96 Å) (1.2 μB on Nb)", "energy_meV_per_magnetic_atom": 0}]}, "ground_state": {"method": "r²SCAN", "program": "dft", "energy_above_hull_meV_per_atom": 83}, "notes_on_the_results": {"notes": ["By their coarse meshes of k-points, the list's energies can be several meV off.", "The crystal's relaxation began in space group R3m with 12 atoms in the primitive cell, and didn't keep that symmetry.", "The magnetic order is undecided, since the lowest states are too close to rank with confidence. One of them has a net moment of 3.8 μB per formula unit, and the values are for another. Spins are opposed in all of the Mn2–Mn5 pairs at 2.44 Å and in all of the Mn3–Mn6 pairs at 2.45 Å.", "This is the lowest state found from 92 collinear starts. The list's distances and energies, per Cr or Mn atom, are from rougher runs with fewer k-points, on one structure from earlier in the search, far from the final one. With the two compared states relaxed and with the full k-points, this state lies 64 meV per Cr or Mn atom below the state that parallel spins led to. Some spins of a parallel start turned over by themselves, so there is no relaxed parallel state to compare with. The list leaves out further states, from −227 up."]}}